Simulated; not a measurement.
{"formula": "RbBF4", "space_group": "Pnma", "property": "surface energy and band edges", "of": {"face": "(0 0 1)", "termination": "F, with F at 0.38 Å and Rb at 0.73 Å beneath it as cut"}, "method": {"name": "r²SCAN on a slab, with HSE06 for the band edges that are marked so", "program": "our DFT code", "known_error": "In our tests on ten faces, ionisation energies were on average 0.4 eV off in HSE06 and 0.8 in r²SCAN, and up to 1.1 and 1.7 too low (MgO), and seven faces' affinities 0.3 and 0.4 eV off on average, and up to 0.9 and 1.2; the surface energy is untested."}, "notes": ["The band edges are the crystal's own, and leave out the face's states in the gap.", "The cut breaks 16.0 Rb–F (2.90 to 2.98 Å) bonds per nm², for the two new faces together.", "The slab is bare and stoichiometric. A learned potential (PET-OMat) chose its cut and starting positions, from which r²SCAN relaxed it, with its middle held. A reconstruction may have been missed.", "The remaining notes are on the crystal's structure and ground state.", "The gap of a halide in r²SCAN is typically 25 to 35% too narrow, by our tests."], "caution": "Some of these results are doubtful; see the notes after them.", "values": {"surface_energy_J_per_m2": 0.15, "ionisation_energy_eV": 9.31, "electron_affinity_eV": 0.37, "ionisation_energy_hse06_eV": 10.5, "electron_affinity_hse06_eV": 0.17, "filled_surface_states_above_valence_top_eV": 0.19, "tensile_surface_stress_averaged_over_directions_N_per_m": 0.2, "outer_atoms_move_out_from_slab_middle_A": {"F": -0.02}}, "structure": {"cell": {"a": 9.089, "b": 5.514, "c": 7.246}, "sites": [["Rb", "4c", 0.1858, 0.25, 0.1601], ["B", "4c", 0.0617, 0.25, 0.6934], ["F", "4c", 0.173, 0.25, 0.5599], ["F", "4c", 0.4228, 0.25, 0.8882], ["F", "8d", 0.0772, 0.0428, 0.8057]], "relaxed_in": "r²SCAN", "starting_structure": "a calculated one from the Materials Project", "slab": {"atoms": 72, "thickness_A": 21.7, "surface_cell": {"a": 5.51, "b": 9.09, "gamma": 90.0}}}, "ground_state": {"method": "r²SCAN", "program": "our DFT code", "energy_above_hull_meV_per_atom": 0, "magnetic_order": "none"}, "notes_on_the_results": {"notes": ["The face is weakly bound and r²SCAN lacks long-range dispersion forces, so its surface energy may be too low.", "The gap is wider than any in our tests, so the band edges may be off by more than in those.", "The remaining notes are on the crystal's structure and ground state.", "Only estimates put some other structures of this formula higher, so one may still be lower. They rest partly on a stored DFT result in ABINIT's r²SCAN, shifted by a fit to the scale of our DFT code's r²SCAN, and partly on a structure that a learned potential relaxed, and DFT didn't."]}, "run_times": {"this_property": ["The learned potential PET-OMat, first guess at the structure, which DFT may not use (24 atoms): 10 s on 4 vCPUs (AMD EPYC).", "The learned potential PET-OMat, screening and relaxations of candidate slabs, 4 runs: from 2.1 min (at most 128 atoms, 1 face) to 7.7 min (at most 128 atoms, 12 faces) on 16 vCPUs, summing to 19 min.", "Our DFT code, r²SCAN relaxation in a fixed cell, 8 runs (cell with vacuum): from 16 s (48 atoms, 6 k-points, 6 steps) to 89 s (120 atoms, 6 k-points, 7 steps) on 16 vCPUs, summing to 6.3 min.", "Our DFT code, r²SCAN single point, 10 runs (cell with vacuum): from 10 s (48 atoms, 6 k-points) to 43 s (120 atoms, 6 k-points) on 16 vCPUs, summing to 3.3 min.", "Our DFT code, r²SCAN single point, 5 runs: from 11 s (24 atoms, 42 k-points) to 41 s (48 atoms, 6 k-points, cell with vacuum) on 4 vCPUs (Intel Xeon), summing to 2.3 min.", "Our DFT code, r²SCAN single point with band energies, 4 runs (cell with vacuum): from 38 s (72 atoms, 12 k-points, bands at 18 k-points) to 97 s (120 atoms, 6 k-points, bands at 14 k-points) on 16 vCPUs, summing to 4.2 min.", "Our DFT code, r²SCAN single point with band energies, 2 runs (24 atoms, bands at 1 k-point): 10 s (18 k-points) and 24 s (24 k-points) on 4 vCPUs (Intel Xeon).", "Our DFT code, HSE06 single point with band energies (24 atoms, 18 k-points, bands at 3 k-points): 15 s on 16 vCPUs (AMD EPYC).", "Our DFT code, HSE06 single point, 4 runs (cell with vacuum): from 50 s (48 atoms, 6 k-points) to 66 s (72 atoms, 2 k-points) on 16 vCPUs, summing to 3.7 min.", "Together these used 10 vCPU-hours.", "These runs were for 4 cuts of its faces together."]}}